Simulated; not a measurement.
{"formula": "FeCoB2", "space_group": "Pmn2_1", "property": "Bader charges", "method": {"name": "r²SCAN, with Bader's analysis of the density", "program": "our DFT code", "known_error": "In our tests on over 100 crystals, our DFT code's and VASP's mean charges of an element differed by 0.01 e in the median, and by about 0.3 e at most, in perchlorates, where our DFT code's match a calculation with all the electrons."}, "notes": ["Sites are numbered by element in the order of the structure's list, and are given only where an element's atoms differ by 0.05 e or more.", "A Bader charge is not an oxidation state: in a salt it's usually smaller, and in an alloy it also counts how the atoms share the space.", "Our own script averages the atoms' charges, and gives any maximum of the density on a bond between two like atoms of a non-metal or metalloid to those atoms.", "Electrons between the atoms, as in an electride, count as an atom's unless the density has a maximum there.", "The remaining notes are on the crystal's structure and ground state.", "r²SCAN puts the magnetic metals Cr, Fe and Co too low in energy beside many of their compounds, so one that has been made can seem unstable, most of all where that element is among its competing phases.", "r²SCAN can give a metal moments that are too large, or that the real one lacks, and can choose the wrong order."], "values": {"mean_charges_e": {"Fe": 0.54, "Co": 0.25, "B": -0.39}, "charges_of_unlike_sites_e": {"B1": -0.43, "B2": -0.36}, "mean_basin_volumes_Å3": {"Fe": 8.7, "Co": 8.8, "B": 6.9}}, "structure": {"cell": {"a": 2.967, "b": 5.339, "c": 3.953}, "sites": [["Fe", "2a", 0, 0.0652, 0], ["Co", "2a", 0, 0.5766, 0.253], ["B", "2a", 0, 0.2264, 0.4961], ["B", "2a", 0, 0.7045, 0.754]], "relaxed_in": "r²SCAN", "starting_structure": "a calculated one from the Open Quantum Materials Database"}, "ground_state": {"method": "r²SCAN", "program": "our DFT code", "energy_above_hull_meV_per_atom": 34, "magnetic_order": "ferrimagnetic"}, "run_times": {"this_property": ["Our DFT code, r²SCAN single point with Bader charges (8 atoms, 1,584 k-points, spin-polarised): 36 s on 16 vCPUs (AMD EPYC)."]}}